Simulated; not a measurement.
{"film": "amorphous In–Ga–Zn oxide (In:Ga:Zn = 1:3:6)", "defect": "one added O", "series": "Added O atoms in amorphous In–Ga–Zn oxide (In:Ga:Zn = 1:3:6), from site to site", "method": "Plane-wave PAW DFT in our DFT code, at the one k-point (¼, ¼, ¼) and at the film's own fixed lattice. r²SCAN found the structures, with the middle of a smooth cutoff at 330 eV in the searches and then at 540 eV. HSE06, DD-PBE0 and HISS are single points at those structures, at 510 eV. DD-PBE0 has 1/ε∞ = 0.288 of exact exchange, by the film's calculated ε∞, and HISS is a double range-separated hybrid. An even number of electrons was relaxed without spin, and then tested for a lower magnetic state in r²SCAN, but in the hybrids only at a peroxide's saddles with a narrow gap. \"HSE06, relaxed\" is no single point, but has each structure converged again in HSE06. At each charge DFT relaxed starting structures about the site. Where a first round of those gave a form of the wanted sort, with an even number of electrons, a learned potential proposed more. The lowest form of that sort was taken, which needn't be the lowest in the cell. Where hops were searched, it then settled, step by step, into any lower minimum that it reaches with its charge kept, either over less than 0.2 eV or, if that minimum is no hop away, by a way no higher than its lowest hop. The film wasn't annealed about it. At −2 the added O is an oxide ion like the rest, and is taken to be the one that is left over when all O are matched to the perfect film's sites by the least movement. At 0 two O are bonded, as a peroxide. The first starts lay within about 3.5 Å of the chosen O, and were followed wherever they relaxed to. The charge −1, which has one hole within 4.2 Å of the added O, was searched from their forms. A single hole counts as trapped if two atoms have at least 0.45 of its spin in r²SCAN, by Hirshfeld's moments. r²SCAN tends to spread a hole, and to distort the film too little about it. It may find none where a hybrid would, and the hybrids' single points may bind one too weakly. That, or a missed form, would make the correlation energy U too low. So a hole was also relaxed in HSE06 directly, with the metals pushed back from one O near the defect, and the spin set there. It began from r²SCAN's lowest minimum, or from the form with no hole, and r²SCAN's starts may include its result. In \"HSE06, relaxed\", levels and comparisons between sites take the lower of the two forms, unless that hole went over 4.2 Å away. Where it's over 0.1 eV the lower, those comparisons leave out the other methods' values that involve this charge, as a film's means always do. They leave out those values in every method where HSE06's hole didn't stay at the defect, and r²SCAN's lies over 0.2 eV above one that spread or went elsewhere. A formation energy has the Fermi level at the same method's conduction edge, counts O from ½O₂ at rest, and has Kumagai and Oba's correction for a charge's images. A level (q/q′) is the Fermi level at which those charges' lowest forms tie. Unless they say otherwise, levels are counted from the same method's conduction edge in the perfect cell, with its atoms at rest, so a positive one is in the band. The valence edge is that cell's highest filled level, and a level under it means that the holes would rather be in the band. Two charges' forms may lie at different places, and what is calculated from both then includes the energy of that move. The edges are from a 2×2×2 mesh through Γ. Electrons that spread over more than a quarter of the atoms are the band's, and give no value. Atoms' charges and spins, lengths and harmonic wavenumbers are r²SCAN's, the last with all but the defect's own atoms held. A free energy adds the ideal gases, those atoms' modes and an O₂'s spin states, less the chosen O's three modes for each O of the film that those atoms include or replace, and no other change in the film's vibrations or edges. To see whether the glass itself had relaxed, each of r²SCAN's forms was undone and relaxed, which can miss a gain. A form one hop away wasn't, and may include one. It's the end of a hop that was recorded, and others may end lower. In, Ga and Zn count as bonded to O, F or N within 2.65, 2.35 and 2.5 Å, and to Cl within 0.35 more. Two anions are bonded within 2.1 Å, or 2.3 with Cl. A metal's count of O leaves out an added O₂. Its bond to O is broken or made if it passes that length by 0.15 Å on both sides. Coordinates are in Å from the middle of the defect's anions, or from the O that has most of a lone hole, as are a form's distances to the chosen site and to other forms. The film's change leaves out any atom that is added or taken out, with its bonds.", "film's_making": "The film is modelled by 8 cubic, periodic and stoichiometric cells of 154 atoms, with no surface and no hydrogen of their own. A learned potential cooled each from a melt, at 10 K/ps from 1,900 to 700 K, at no pressure. r²SCAN relaxed the cells to zero pressure, though a cube keeps a shear stress of about 1 GPa, and aged them: it put a vacancy (neutral, and +2) or a proton at each O, or a hydride beside each metal atom, relaxed, undid that and relaxed again, and kept any form that was over 0.04 eV lower with no O–O or metal–metal bond. A wider search can still find lower ones. A sputtered or ALD film isn't made so, and its structure may differ.", "known_errors": "At 30 sites of ten such defects in three compositions, r²SCAN's search was repeated with up to twice the starts and other random shakes. Of their 55 forms, 51 kept their energy within 0.05 eV. The other four differed by 0.3 to 0.5 eV (20 to 35% of r²SCAN's mean gap), two each way, so a search can miss a lower form. In cells four times as large, relaxed again in r²SCAN at the lower cutoff and with no new search, 55 formation energies moved by 0.13 eV, and 39 levels by 0.12 (root mean squares; both about 9% of that gap). Those of charged added O, of two holes and of two trapped electrons moved by up to 0.5. At the same structures, 16 r²SCAN levels differed in VASP by 0.04 eV, and 47 formation energies by 0.08 (root mean squares; 3 and 6% of that gap). From each method's conduction edge, 27 two-electron levels of added O, and of N, F or Cl in an O's place, lay on average 0.60 eV higher in r²SCAN than in the RPA with G₀W₀'s edge, and 0.42 higher in HSE06 (20 and 14% of G₀W₀'s gap). DD-PBE0's and HISS's differed from the RPA's by 2 and 4% of it (root mean squares).", "lab_check": "No energy or level of this defect in an amorphous film was compared with a measurement, so those and their trends with composition are unchecked. We found no sound measured energy of a peroxide of In, Ga or Zn. In crystals, the enthalpies of making Li₂O₂, SrO₂ and BaO₂ from their metals' oxides and O₂ were compared with measured ones, at 298 K and with r²SCAN's harmonic modes. HSE06's were too high by 0.29 eV for each added O (a root mean square; 49% of their size), which misses our bar of 0.2 eV, DD-PBE0's by 49%, HISS's by 41% and r²SCAN's by 27%. HSE06's changes between metals were off by 17% of the measured changes, within our bar of 50%. HSE06's gap of amorphous InGaZnO₄ is 21% under measured ones, and DD-PBE0's and HISS's are 8 to 9% over.", "cell": {"atoms": "In7 Ga21 Zn42 O84", "side_Å": 12.53, "film's_density_g/cm³": 5.44}, "site": "cell 1, site 88, an O that was chosen at random, apart from its cell's others", "cell's_gap_eV": {"r²SCAN": 1.19, "HSE06": 2.36, "DD-PBE0": 3.43, "HISS": 3.23, "HSE06, relaxed": 2.4}, "calculated_static_permittivity_in_the_correction": 11.7, "charges": [{"charge": "0", "starting_structures": "45", "it_is": "a peroxide ion", "bonds": ["O–O at 1.496 Å"], "its_anions": [{"atom": "O", "its_metals_(and_how_many_O_each_has)": "Ga at 1.94 Å (4 O), Ga at 1.97 Å (4 O), Zn at 2.35 Å (6 O)", "Bader_charge_e": -0.79}, {"atom": "O", "its_metals_(and_how_many_O_each_has)": "Zn at 2.06 Å (4 O), Zn at 2.32 Å (4 O), Zn at 2.49 Å (6 O)", "Bader_charge_e": -0.66}], "from_the_chosen_site_Å": 3.17, "film's_change": {"furthest_move": "Zn by 0.64 Å", "move_over_0.5_Å": "1 Zn", "bonds_broken": "2 Zn–O"}, "atoms_within_3.5_Å_xyz": "O 0.24 0.59 -0.39; O -0.24 -0.59 0.39; Zn -0.31 1.53 1.69; Ga 1.85 0.14 -1.37; Ga -1.32 1.59 -1.06; Zn -1.87 -1.30 -0.66; Zn 1.24 -1.04 2.11; O -1.98 1.81 0.66; O -2.29 0.27 -1.80; O 1.40 0.85 2.47; O 2.34 -1.56 -0.96; O 1.46 1.28 -2.69; O 3.27 0.90 -0.43; O -2.34 -2.32 0.91", "its_own_atoms'_wavenumbers_cm⁻¹": [853, 571, 350, 288, 250, 189], "formation_energy_eV": {"r²SCAN": 0.97, "HSE06": 1.19, "DD-PBE0": 1.19, "HISS": 1.14, "HSE06, relaxed": 1.18}, "to_add_for_a_free_energy_eV": {"against": "0.2 bar of O₂"}}, {"charge": "−1", "starting_structures": "15, of which 7 trapped their charge on other atoms and 7 spread the hole over many atoms", "its_anions": [{"atom": "O", "its_metals_(and_how_many_O_each_has)": "Zn at 1.96 Å (4 O), Zn at 2.03 Å (4 O), Zn at 2.05 Å (4 O)", "Bader_charge_e": -0.97, "spin": 0.55}], "atoms_with_at_least_0.1_of_the_hole's_spin": [{"atom": "O", "its_metals_(and_how_many_O_each_has)": "Zn at 1.96 Å (4 O), Zn at 2.03 Å (4 O), Zn at 2.05 Å (4 O)", "Bader_charge_e": -0.97, "spin": 0.55, "is_the_defect's_own_atom": true}, {"atom": "O", "its_metals_(and_how_many_O_each_has)": "Ga at 1.85 Å (4 O), Zn at 1.92 Å (4 O), Zn at 1.99 Å (5 O)", "Bader_charge_e": -1.19, "spin": 0.16, "from_the_first_Å": 2.61, "is_the_defect's_own_atom": false}, {"atom": "O", "its_metals_(and_how_many_O_each_has)": "Ga at 1.86 Å (4 O), Zn at 1.97 Å (4 O), Zn at 1.99 Å (4 O), Zn at 2.33 Å (5 O)", "Bader_charge_e": -1.23, "spin": 0.15, "from_the_first_Å": 2.5, "is_the_defect's_own_atom": false}], "from_the_chosen_site_Å": 4.43, "film's_change": {"furthest_move": "Zn by 0.73 Å", "move_over_0.5_Å": "1 Zn and 1 O", "bonds_broken": "2 Zn–O"}, "atoms_within_3.5_Å_xyz": "O 0.00 0.00 0.00; Zn 1.17 -1.30 -0.90; Zn -1.66 0.46 -1.09; Zn 1.11 0.61 1.61; O -2.42 -0.41 0.50; O 2.20 0.25 -1.39; O 0.06 2.53 -0.73; Ga -1.45 -1.13 1.93; O -0.03 -0.42 2.76; O -0.14 -2.61 -1.47; Ga 1.59 1.99 -1.60; Zn -1.94 -2.37 -0.67; O 2.07 -2.43 0.57; O -1.22 -2.82 1.28; O -2.21 -0.98 -2.32; O 3.08 0.36 1.52; Zn -0.33 3.26 1.12", "formation_energy_eV": {"r²SCAN": -0.04, "HSE06": 0.21, "DD-PBE0": -0.25, "HISS": -0.27, "HSE06, relaxed": 0.13}, "of_which_the_images'_correction_in_r²SCAN_eV": 0.13, "the_hole_as_it_relaxed_in_HSE06_directly,_with_that_method's_lengths_and_spins": {"its_anions": [{"atom": "O", "its_metals_(and_how_many_O_each_has)": "Ga at 1.86 Å (4 O), In at 2.17 Å (5 O)", "spin": 0.62}], "atoms_with_at_least_0.1_of_the_hole's_spin": [{"atom": "O", "its_metals_(and_how_many_O_each_has)": "Ga at 1.86 Å (4 O), In at 2.17 Å (5 O)", "spin": 0.62, "is_the_defect's_own_atom": true}, {"atom": "O", "its_metals_(and_how_many_O_each_has)": "Ga at 1.88 Å (4 O), Zn at 1.96 Å (4 O), In at 2.22 Å (5 O)", "spin": 0.29, "from_the_first_Å": 2.4, "is_the_defect's_own_atom": false}], "from_the_chosen_site_Å": 5.1, "from_the_other_charges'_forms_Å": {"0": 5.0, "−2": 0.3}, "film's_change": {"furthest_move": "Ga by 0.91 Å", "move_over_0.5_Å": "1 Ga, 1 Zn and 2 O", "bonds_broken": "1 Ga–O and 1 Zn–O", "bonds_made": "1 Zn–O"}, "formation_energy_eV": {"HSE06, relaxed": 0.12}, "notes": ["This is from a second start. From the first, which isn't counted, the hole went to an O 4.6 Å away, where it lies 0.51 eV lower."]}}, {"charge": "−2", "starting_structures": "39", "it_is": "an oxide ion", "its_anions": [{"atom": "O", "its_metals_(and_how_many_O_each_has)": "Ga at 1.83 Å (4 O), Ga at 1.99 Å (4 O), In at 2.14 Å (5 O)", "Bader_charge_e": -1.33}], "from_the_chosen_site_Å": 4.82, "film's_change": {"furthest_move": "Zn by 0.89 Å", "move_over_0.5_Å": "1 Zn, 2 Ga, 3 O and 1 In", "bonds_broken": "1 In–O, 1 Ga–O and 1 Zn–O", "bonds_made": "1 Ga–O and 1 Zn–O"}, "atoms_within_3.5_Å_xyz": "O 0.00 0.00 0.00; Ga 1.12 -1.06 0.98; Ga 1.46 1.13 -0.73; In -2.14 0.02 -0.19; O 2.48 0.22 0.70; O -1.81 2.12 0.20; O 1.85 0.23 -2.21; O 0.90 -2.75 0.35; O -2.07 -2.09 -0.12; Ga -0.50 -2.78 -0.87; O 1.00 2.79 -0.12; Zn -0.32 2.63 1.36; O -2.25 0.37 -2.31; O 1.03 -1.22 2.82; O 0.52 1.53 2.83; O -0.08 -2.23 -2.55", "its_own_atoms'_wavenumbers_cm⁻¹": [668, 475, 238], "formation_energy_eV": {"r²SCAN": -1.54, "HSE06": -1.69, "DD-PBE0": -2.56, "HISS": -2.33, "HSE06, relaxed": -1.76}, "of_which_the_images'_correction_in_r²SCAN_eV": 0.42, "to_add_for_a_free_energy_eV": {"against": "0.2 bar of O₂"}}], "between_the_charges'_forms_in_r²SCAN_Å": {"0 and −1": 1.8, "0 and −2": 4.8, "−1 and −2": 6.3}, "levels_from_the_conduction_edge_eV": {"(0/−2)": {"r²SCAN": -1.26, "HSE06": -1.44, "DD-PBE0": -1.87, "HISS": -1.74, "HSE06, relaxed": -1.47}, "(0/−1)": {"r²SCAN": -1.02, "HSE06": -0.98, "DD-PBE0": -1.44, "HISS": -1.42, "HSE06, relaxed": -1.06}, "(−1/−2)": {"r²SCAN": -1.5, "HSE06": -1.9, "DD-PBE0": -2.3, "HISS": -2.06, "HSE06, relaxed": -1.88}}, "those_levels_over_the_valence_edge_eV": {"(0/−2)": {"r²SCAN": -0.07, "HSE06": 0.92, "DD-PBE0": 1.56, "HISS": 1.49, "HSE06, relaxed": 0.93}, "(0/−1)": {"r²SCAN": 0.17, "HSE06": 1.38, "DD-PBE0": 1.99, "HISS": 1.81, "HSE06, relaxed": 1.34}, "(−1/−2)": {"r²SCAN": -0.31, "HSE06": 0.46, "DD-PBE0": 1.13, "HISS": 1.17, "HSE06, relaxed": 0.52}}, "correlation_energy_U,_the_second_electron's_level_less_the_first's_eV": {"r²SCAN": -0.48, "HSE06": -0.92, "DD-PBE0": -0.86, "HISS": -0.64, "HSE06, relaxed": -0.82}, "stablest_of_these_charges_at_the_conduction_edge,_before_any_hop": {"r²SCAN": "−2", "HSE06": "−2", "DD-PBE0": "−2", "HISS": "−2", "HSE06, relaxed": "−2"}, "those_methods_agree_on_it": true, "notes": ["At charge −2, this is the form into which it settled while its hops were searched, 0.09 eV under the first search's lowest in r²SCAN.", "At charge −1, r²SCAN's search also reached a form that is 0.42 eV lower, but isn't counted, as it traps its charge on other atoms.", "At charge −1, r²SCAN's search also reached a form that is 0.46 eV lower, but isn't counted, as it spreads its hole over many atoms.", "In r²SCAN the level (0/−2) is under the valence edge, so that charge's holes would rather be in the band.", "In r²SCAN the level (−1/−2) is under the valence edge, so that charge's holes would rather be in the band."], "note_on_the_runs": "A run of rough relaxations has up to four, with the time of all and the steps of the longest.", "run_times": ["rough r²SCAN relaxations of a search, in our DFT code, 42 runs (154 to 155 atoms): 135 to 2,064 s each on 4 vCPUs (AMD EPYC, Intel Xeon).", "relaxations with a learned potential, and not DFT, 2 runs (155 atoms): 5 to 6 s each on one shared H100.", "r²SCAN relaxation and single point, in our DFT code, 4 runs (155 atoms): 177 to 274 s each on 8 vCPUs (AMD EPYC).", "single points in HSE06, DD-PBE0, HISS, with the search for lower states, in our DFT code, 4 runs (155 atoms): 37 to 122 s each on one H100.", "HSE06 relaxation and single point, in our DFT code, 7 runs (155 atoms): 21 to 85 s each on one H100.", "r²SCAN force constants by finite differences, in our DFT code, 4 runs (154 to 155 atoms): 146 to 405 s each on 8 vCPUs (AMD EPYC, Intel Xeon).", "the molecule O₂ in each method, in our DFT code (2 atoms): 270 s on 8 vCPUs (AMD EPYC).", "rough r²SCAN relaxations of a search, in our DFT code (154 atoms): 11 s on one H200.", "r²SCAN relaxation and single point, in our DFT code (154 atoms): 17 s on one H200.", "single points in HSE06, DD-PBE0, HISS, with the search for lower states, in our DFT code (154 atoms): 40 s on one H200.", "HSE06 relaxation and single point, in our DFT code (154 atoms): 32 s on one H200.", "single points in r²SCAN, HSE06, DD-PBE0, HISS, with the search for lower states, in our DFT code (154 atoms): 99 s on one H200.", "single points in HSE06, with the search for lower states, in our DFT code (154 atoms): 35 s on one H200."]}